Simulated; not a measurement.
{"formula": "ZrSiO4", "space_group": "I4_1/amd", "property": "point defect", "of": {"defect": "O vacancy"}, "method": {"name": "DD-RSH-CAM supercell at one k-point, with the atoms relaxed from where r²SCAN left them after a search in PBEsol, and corrected for its size, with r²SCAN's changes of energy in a larger supercell of 252 atoms", "program": "VASP 6.6.1, with our DFT code for the band gap and the permittivities, and pydefect 0.10.1 for the correction", "known_error": "Seven anion vacancies' levels were 0.2 eV from measured ones on average; those tests had no larger supercell and no relaxation in the hybrid."}, "notes": ["Charges from +2 to −4 were calculated, in a supercell of 96 atoms whose images lie 11.1 Å apart. There, at one mean-value k-point, away from Γ, VASP relaxed 13 defect structures with PBEsol, and then, with r²SCAN, the best at each charge that the defect held. A relaxation stops, often at its first step in the second functional, once it is predicted to gain under 4 meV more in the first or 8 meV in the second, and that gain is counted. One that runs out of steps may have up to 50 meV left. The size correction (after Kumagai and Oba) uses a static permittivity of 11.9 to 12.6 by axis.", "Each charge's spin was chosen in PBEsol, at a k-point that splits degenerate levels, so a higher one may be the true one.", "The remaining notes are on the crystal's structure and ground state.", "The gap in r²SCAN is typically 20 to 30% too narrow, by our tests."], "caution": "Some of these results are doubtful; see the notes after them.", "structure": {"origin_choice": 2, "cell": {"a": 6.624, "c": 5.989}, "sites": [["Zr", "4a", 0, 0.75, 0.125], ["Si", "4b", 0, 0.25, 0.375], ["O", "16h", 0, 0.066, 0.1959]], "relaxed_in": "r²SCAN", "starting_structure": "a measured one from the Crystallography Open Database"}, "values": {"host_band_gap_eV": 8.02, "stable_charges": [2, 0, -1, -2], "further_charges_may_be_stable": true, "transition_levels": [{"charges": "+2/0", "above_valence_band_eV": 4.48, "below_conduction_band_eV": 3.54}, {"charges": "0/-1", "above_valence_band_eV": 6.88, "below_conduction_band_eV": 1.14}, {"charges": "-1/-2", "above_valence_band_eV": 7.14, "below_conduction_band_eV": 0.88}]}, "ground_state": {"method": "r²SCAN", "program": "our DFT code", "energy_above_hull_meV_per_atom": 0, "magnetic_order": "none"}, "notes_on_the_results": {"notes": ["VASP then relaxed the perfect cell and seven of the defect's structures in DD-RSH-CAM, on the same lattice. The perfect cell's atoms moved by up to 0.01 Å, which gained 0.09 eV, and the defect's structures were given the same moves beforehand. The valence-band top is the perfect cell's highest level, moved by r²SCAN's step from its k-point to the true top. The gap of 8.02 eV is DD-RSH-CAM's by our DFT code on r²SCAN's structure, less the 0.02 eV by which relaxing narrowed it at the cell's k-point. DD-RSH-CAM's share of exact exchange falls from 100% at short range to 26% at long range, which is the inverse of the crystal's electronic permittivity, and is half way between at 0.3 Å. Where a band edge is made of d levels whose shell isn't full, DD-RSH-CAM's gap can be far too wide: by 1 to 3 eV in the monoxides from MnO to NiO (Liu et al., 2020, J. Phys.: Condens. Matter 32, 015502). In our tests it is 0.7 eV too wide in TiO₂, whose shell is empty, and in LiCoO₂, whose cobalt has no moment, it is 6.5 eV where HSE06 gives 4.2.", "The study in r²SCAN has these doubts. A charge more negative than −2 would be unusual for this defect, and isn't counted. Whether a charge more negative than −2 is stable isn't known, since that turns on an energy that this method can't give. The hybrid started only from its structures, so a level beside a charge of −3 isn't settled here either.", "With r²SCAN, VASP also relaxed the states that are stable or nearly so in a larger supercell, of 252 atoms whose images lie 14.5 Å apart, and corrected them likewise. That changed their energies by +0.03 eV at +2, +0.01 eV at +1, +0.01 eV at 0, +0.04 eV at −1, +0.13 eV at −2, +0.18 eV at −3 and +0.19 eV at −4. DD-RSH-CAM wasn't run in that cell, and its energies at those charges are given the same changes.", "As the Fermi level rises through the gap, the defect's charge seems to go from +2 to 0, then −1, then −2, then −3, then −4. (+2/0) lies 4.48 eV above the valence-band top and 3.54 eV below the conduction-band bottom. It takes more than one electron at once (negative U), and there the charge +1 lies 0.34 eV higher. (0/−1) lies 6.88 eV above the valence-band top and 1.14 eV below the conduction-band bottom. (−1/−2) lies 7.14 eV above the valence-band top and 0.88 eV below the conduction-band bottom. (−2/−3) isn't settled, and came out 7.43 eV above the valence-band top and 0.59 eV below the conduction-band bottom. (−3/−4) isn't settled, and came out 8.00 eV above the valence-band top and 0.02 eV below the conduction-band bottom.", "Counting from the valence-band top, the study from r²SCAN's energies, in HSE06's gap of 6.4 eV, has (+2/0) at 3.24 eV; (0/−1) at 5.86 eV; (−1/−2) at 5.90 eV; (−2/−3) at 6.31 eV. That puts (+2/0) 3.21 eV, (0/−1) 0.58 eV, (−1/−2) 0.54 eV and (−2/−3) 0.14 eV below HSE06's conduction-band bottom. Not all of that study's levels are settled.", "At a charge of +2, its nearest Si (at first 1.62 Å away) moves about 0.9 Å outwards. At a charge of 0, its nearest Si (at first 1.62 Å away) moves about 0.2 Å inwards. At a charge of −1, with one unpaired electron and 92% of the atoms' spin on one Zr, its nearest Si (at first 1.62 Å away) moves about 0.2 Å inwards. At a charge of −2, with two unpaired electrons and 65% of the atoms' spin on one Zr, its nearest Si (at first 1.62 Å away) moves about 0.25 Å inwards. At a charge of −3, with one unpaired electron and 73% of the atoms' spin on one Zr, its nearest Si (at first 1.62 Å away) moves about 0.3 Å inwards.", "The defect's own relaxation in DD-RSH-CAM gained 0.07 eV at +2, 0.04 eV at +1, 0.01 eV at 0, 0.09 eV at −1, 0.06 eV at −2, 0.08 eV at −3 and 0.16 eV at −4.", "The following capture's numbers are only for information, and aren't settled, since one of its two states isn't counted as stable. At a charge of 0 the defect can capture a hole from the valence-band top, which frees 4.15 eV. The atoms then move, by 2.2 amu^½ Å in mass-weighted distance, and give 1.47 eV to phonons, so the emission peaks at 2.68 eV. Of that relaxation, 0.39 eV is the correction for the cell's size, mostly for the ions' polarisation beyond it. The motion and its forces are only those within the cell. By the forces that set off that motion, the phonons' mean energy is 74 meV, and so the Huang–Rhys factor is 20. That makes the band 0.78 eV wide at half its height in the cold, and 0.82 eV at 300 K. The two states' parabolas cross 1.2 eV up, which is the classical barrier to capture without light. Any error in DD-RSH-CAM's gap passes into these energies. This capture is at the level (+1/0), 4.15 eV above the valence-band top and 3.87 eV below the conduction-band bottom. That isn't among the levels above, since the state at a charge of +1 misses being stable by 0.34 eV where it comes nearest. In that state, with one unpaired electron and 53% of the atoms' spin on one Si and one O, its nearest Si (at first 1.62 Å away) moves about 0.05 Å outwards.", "That near the conduction-band bottom, and at so high a charge, (−3/−4) may not lie in the gap at all, given the error of the correction for the cell's size. At a charge of −3 or −4 the defect has more electrons than its kind usually holds. The extra electrons may be trapped on the host's atoms beside it, and no run shows whether they would be lower if trapped far away.", "In the study in r²SCAN, the last electron at a charge of −1 and −2 is bound hardly more deeply, if at all, than one that traps itself in the perfect crystal, which gains 0.57 eV with its self-interaction avoided. So it may belong or pass to the host, and those charges may not be stable."]}, "run_times": {"this_property": ["Our DFT code, r²SCAN DFPT permittivity and Born charges with their ground state (12 atoms, 4×4×4 k-mesh, further k-points of its own for the field's response): 9 s on 4 vCPUs (AMD EPYC).", "Our DFT code, RPA@r²SCAN dielectric matrix at one q-point with its ground state (12 atoms, 4 k-points, 1,179 empty bands, 150 eV screening cutoff): 14 s on 16 vCPUs (AMD EPYC).", "Our DFT code, DD-RSH-CAM single point (12 atoms, 45 k-points): 11 s on 16 vCPUs (AMD EPYC).", "Our DFT code, DD-RSH-CAM's screened stand-in single point with band energies (12 atoms, 45 k-points, bands at 5 k-points): 34 s on 16 vCPUs (AMD EPYC).", "Our DFT code, r²SCAN single point (12 atoms, 4×4×4 k-mesh): 5 s on 4 vCPUs (AMD EPYC).", "Our DFT code, HSE06 single point with band energies (12 atoms, 45 k-points, bands at 5 k-points): 21 s on 16 vCPUs (AMD EPYC).", "Our DFT code, r²SCAN single point with band energies (12 atoms, 192 k-points, bands at 4 k-points): 8 s on 4 vCPUs (AMD EPYC).", "Our DFT code, r²SCAN DFPT Γ-point phonons, permittivity and Born charges with their ground state (12 atoms, 4×4×4 k-mesh, further k-points of its own for the field's response): 8 s on 16 vCPUs (AMD EPYC).", "pydefect, finite-size charge corrections, 32 runs: 1 to 3 s each on 4 vCPUs, summing to 65 s.", "Its runs, timed or not, include those on the perfect crystal, and the semilocal search for the defect's structures."]}}